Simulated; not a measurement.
{"formula": "As2Se3", "space_group": "C2/m", "property": "point defect", "of": {"defect": "interstitial Se"}, "method": {"name": "r²SCAN+rVV10 supercell at one k-point, searched from several starting structures in PBEsol, corrected for its size, and set against HSE06's band edges, with the energies of the states that are stable or nearly so from a larger supercell of 100 atoms", "program": "VASP 6.6.1, with our DFT code for the band edges and the permittivity, and pydefect 0.10.1 for the correction", "known_error": "This sort of defect wasn't checked systematically, but donors' levels deeper than 0.1 eV were 0.4 eV from measured ones on average, and anion vacancies' 0.6 eV; formation energies were 0.5 eV off for Schottky and Frenkel pairs, nearly all in halides, and a like calculation of neutral oxygen vacancies was 0.8 eV off; those tests had no larger supercell."}, "notes": ["Charges from +2 to −2 were calculated, in a supercell of 50 atoms whose images lie 9.5 Å apart. There, at one mean-value k-point, away from Γ, VASP relaxed 38 defect structures with PBEsol, and then, with r²SCAN+rVV10, the best at each charge that the defect held. A relaxation stops, often at its first step in the second functional, once it is predicted to gain under 4 meV more in the first or 8 meV in the second, and that gain is counted. One that runs out of steps may have up to 50 meV left. The size correction (after Kumagai and Oba) uses a static permittivity of 13 to 99 by axis.", "The remaining notes are on the crystal's structure and ground state.", "The measured crystal that matches it was made under high pressure, and may be only metastable at normal pressure.", "A real form can lie above another if it is made at high pressure or temperature. DFT can also misrank two forms, as r²SCAN puts rutile above anatase, and hcp Co above bcc."], "caution": "Some of these results are doubtful; see the notes after them.", "values": {"host_band_gap_eV": 1.06, "stable_charges": [2, 1, 0], "further_charges_may_be_stable": true, "transition_levels": [{"charges": "+2/+1", "above_valence_band_eV": 0.06, "below_conduction_band_eV": 1.0}, {"charges": "+1/0", "above_valence_band_eV": 0.13, "below_conduction_band_eV": 0.93}], "formation_energy_with_fermi_level_at_valence_band_top_eV": {"+2": 1.35, "+1": 1.41, "0": 1.54}, "formation_energy_with_fermi_level_in_mid_gap_eV": 1.54, "growth_for_these_energies": {"favours_the_defect": "most", "chemical_potentials_from_elements_at_0_K_eV": {"Se": 0.0}, "in_equilibrium_with": ["elemental Se"]}, "opposite_growth": {"chemical_potentials_from_elements_at_0_K_eV": {"Se": -0.18}, "in_equilibrium_with": ["solid As₄Se₄ from the Materials Project"], "adds_to_formation_energy_eV": 0.18}, "unpaired_electrons": {"+2": 0, "+1": 1, "0": 0}}, "structure": {"cell": {"a": 13.679, "b": 3.734, "c": 9.503, "beta": 94.74}, "sites": [["As", "4i", 0.1154, 0, 0.4328], ["As", "4i", 0.2955, 0, 0.8623], ["Se", "4i", 0.1309, 0, 0.9661], ["Se", "4i", 0.2728, 0, 0.3346], ["Se", "4i", 0.4665, 0, 0.7111]], "relaxed_in": "r²SCAN+rVV10", "starting_structure": "a measured one from the Crystallography Open Database"}, "ground_state": {"method": "r²SCAN+rVV10", "program": "our DFT code", "energy_above_hull_meV_per_atom": 14, "magnetic_order": "none"}, "notes_on_the_results": {"notes": ["Aligned by the mean electrostatic potential, HSE06's valence-band top lies 0.13 eV below r²SCAN+rVV10's, and its conduction-band bottom 0.18 eV above r²SCAN+rVV10's, whose gap is 0.75 eV with the supercell's settings. Unless it is said below, a deep level stays put while those edges move, so its depth changes by that edge's shift.", "With r²SCAN+rVV10, VASP also relaxed the states that are stable or nearly so in a larger supercell, of 100 atoms whose images lie 13.7 Å apart, and corrected them likewise. That changed their energies by +0.56 eV at +2, +0.35 eV at +1, +0.54 eV at 0, +0.69 eV at −1 and +0.76 eV at −2. The results include those changes, while the structures, the relaxation that follows a capture and any other state's energy are the first cell's. Counting from the valence-band top, the first cell alone gave (+2/0) at 0.11 eV; (0/−2) at 0.84 eV. Not all of that is settled. A still larger cell might move (0/−2) and the formation energy by up to as much again, either way.", "At a charge of +1 the hole has a wide orbital made of the band's own states, so that hole's energy is counted from the valence-band top, and moves with it from r²SCAN to HSE06.", "At a charge of −2, it has 2 Se at 2.35 to 2.62 Å and 1 As at 2.62 Å, and one Se atom has moved 1.0 Å away from it. At a charge of 0, it has 2 Se at 2.31 to 2.74 Å and 1 As at 2.54 Å, and one Se atom has moved 1.0 Å away from it. At a charge of +1, with one unpaired electron, it has 2 Se at 2.29 to 2.62 Å and 1 As at 2.75 Å, and one Se atom has moved 1.0 Å away from it. At a charge of +2, it has 3 Se at 2.41 to 2.47 Å.", "The following capture's numbers are only for information, and aren't settled, since the energy of one of its two charges isn't. At a charge of −2 the defect can capture a hole from the valence-band top, which frees 0.65 eV. The atoms then move, by 3.7 amu^½ Å in mass-weighted distance, and give 0.15 eV to phonons, so the emission peaks at 0.50 eV. By the forces that set off that motion, the phonons' mean energy is 15 meV, and so the Huang–Rhys factor is 10. That makes the band 0.11 eV wide at half its height in the cold, and 0.21 eV at 300 K. The two states' parabolas cross 0.42 eV up, which is the classical barrier to capture without light. Any error in HSE06's gap passes into these energies. This capture is at the level (−1/−2), 0.65 eV above the valence-band top and 0.41 eV below the conduction-band bottom. That isn't among the levels above, since the state at a charge of −1 misses being stable by 0.30 eV where it comes nearest. In that state, with one unpaired electron and 62% of the atoms' spin on two Se and two As, it has 2 Se at 2.33 to 2.67 Å and 1 As at 2.56 Å, and one Se atom has moved 1.0 Å away from it.", "At a charge of 0 and −2 at least one starting structure didn't settle, or rearranged the whole cell, and is left out. That near the valence-band top, and at so high a charge, (+2/+1) may not lie in the gap at all, given the error of the correction for the cell's size. Not every starting structure settled in the search for a distortion that traps a hole at a charge of −2, so a lower state at a charge of −1 may have been missed.", "At a charge of −2, but for the move of the conduction-band bottom to HSE06's, electrons are bound hardly more deeply than in the perfect crystal, if at all, and may lie on the host. So that charge isn't counted. Whether a charge more negative than 0 is stable isn't known, since that turns on an energy that this method can't give.", "These numbers aren't settled, and are only for information. With the Fermi level at the valence-band top, the formation energy came out at 2.79 eV at a charge of −1 and 3.44 eV at −2. Counted from the valence-band top, the runs put the level (0/−2) at 0.95 eV.", "The charge +1 is stable by only 0.04 eV, which is within this method's error, so it may not be stable at all. Each charge's spin was chosen in PBEsol, at a k-point that splits degenerate levels, so a higher one may be the true one. Only its likeliest places were calculated, so a lower one may have been missed. At a charge of 0, −1 and −2 the larger supercell changed the energy by far more than is usual, so the two cells may have relaxed to different structures, and the energies and levels there are less sure. Only the nearest neighbours are listed, so longer bonds may be left out.", "The remaining notes are on the crystal's structure and ground state.", "The crystal lies 14 meV per atom above another structure of this formula, a measured one (COD 9011471) in space group P2_1/c, whose strongest bonds, judged by their lengths, form layers.", "At its size, the gap in r²SCAN+rVV10 is typically 20 to 40% too narrow, by our tests, and can be under half the real one."]}, "run_times": {"this_property": ["Our DFT code, r²SCAN single point, 2 runs (10 atoms): 6 s (40 k-points) and 14 s (160 k-points) on 4 vCPUs (AMD EPYC).", "Our DFT code, r²SCAN single point with band energies, 2 runs (10 atoms, 108 k-points): 7 s (bands at 67 k-points) and 11 s (bands at 157 k-points) on 16 vCPUs (AMD EPYC).", "Our DFT code, r²SCAN single point with band energies, 5 runs (10 atoms): from 9 s (108 k-points, bands at 10 k-points) to 18 s (108 k-points, bands at 55 k-points) on 4 vCPUs (AMD EPYC), summing to 65 s.", "Our DFT code, HSE06 single point with band energies (10 atoms, 81 k-points, bands at 13 k-points): 4.7 min on 16 vCPUs (AMD EPYC).", "Our DFT code, r²SCAN DFPT Γ-point phonons, permittivity and Born charges with their ground state (10 atoms, 108 k-points, 450-point k-mesh for the density and further k-points of its own for the field's response): 3.0 min on 16 vCPUs (AMD EPYC).", "pydefect, finite-size charge corrections, 36 runs: 2 to 3 s each on 4 vCPUs, summing to 1.7 min.", "Its runs, timed or not, include those on the perfect crystal, and any on an element, but not those behind its hull of competing phases."]}}